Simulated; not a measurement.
{"property": "core-level binding energies and their shifts (XPS)", "surface": "bare Mo(110)", "species": "SiF4 (silicon tetrafluoride), adsorbed whole. 3 of its F are each bonded to 1 Mo of the surface.", "structure_from": "r²SCAN+rVV10 in our DFT code relaxed it, after a search with a learned potential. It's the lowest structure found in which the adsorbate stays whole, but the search also met a lower product of a reaction. In that functional it lies at -0.59 eV from the clean slab and the free adsorbate.", "series": ["Core levels after adsorption of the compounds SiX4 on bare Mo(110), changing the ligands", "Core levels after adsorption of the compounds MF4 on bare Mo(110), changing the central atom M", "Core levels after adsorption of SiF4 on the close-packed faces of bare metals, changing the metal", "Core levels after adsorption of SiF4 on the metals, nitrides and oxides that meet in selective deposition, changing the surface"], "slab": "The slab was cut from the bulk crystal, with 4 atomic layers. The lowest 2 are held at the bulk's places. Here its cell has 64 Mo, Si and 4 F in all, on 1.12 nm², which makes 0.89 of the added species per nm².", "definition": "A binding energy is the energy that takes one electron out of that atom's core shell, with the other electrons relaxed and the nuclei held, as in the main line of an X-ray photoelectron spectrum (XPS). It counts from the Fermi level. For a shift from a gas, the clean face's work function is added. A shift is this line less the other, so that a positive one is a higher binding energy. Its initial-state part is the change in the depth of the shell's Kohn–Sham level without a hole, and its final-state part is the rest, which is negative where the hole is better screened. Satellites, multiplets and vibrations are left out.", "method": "Plane-wave PAW DFT in VASP 6.6.1, in r²SCAN, RPBE and PBEsol, all on that one structure, with a cutoff of 450 eV, real-space projectors, Gaussian smearing of 0.15 eV, a Γ-centred 3×3 mesh, and the Coulomb kernel cut off across the vacuum. The PAW files are Mo_sv, Si_GW and F. Each energy is the difference of two self-consistent total energies, with and without the hole (ΔSCF). The hole is spherical and has no spin, and the rest of the core is frozen. The runs have no spin. The electron goes to the Fermi level. Our own classical correction, for a charge and its mirror image with the calculated dipole, takes out the repulsion of the hole's periodic images. Charges are Bader's, from critic2, and count the hole's own. They're only a rough guide to a shift, since a hole makes its atom's basin swell, and the border between two atoms of one element moves easily. So a species' gain of Bader electrons overstates what the hole draws from the slab, most of all where its atom is bonded to the surface. A bond here is a distance within about 0.4 Å of the sum of two covalent radii.", "scale": "The calculation gives only differences, so each functional is made to match one measured line of each element, which no shift depends on: Si 2p3/2 at 107.1 eV in SiH4 gas (our estimate from the 107.3 eV that Ozaki et al., 2016 give for Si 2p, which we take for the doublet's centre); F 1s at 694.31 eV in HF gas (as given by Beach, 1985); Mo 3d5/2 at 227.9 eV from the Fermi level in molybdenum (as given by the X-Ray Data Booklet).", "known_errors": "Our lab check was on faces of metals, clean and with atoms or small molecules. r²SCAN missed 19 measured shifts of the substrate's own top atoms by 0.07 eV on average, or 20% of their mean size (RPBE by 0.06 eV and PBEsol by 0.06 eV), and by 0.1 at most, and had the right sign in 15 of the 15 of 0.2 eV or more. It missed 34 binding energies by 0.20 eV on average, or 0.05% (RPBE by 0.26 eV and PBEsol by 0.27 eV), and by 0.7 at most. In a change of those from one species or surface to another it missed by 0.29 eV, or 23% of the changes' mean size. That met our own marks. It had no case like this one, with such a species on this sort of substrate, so these values' errors may be larger. On the molecules by which we chose the PAW files, r²SCAN's shifts differed on average from those of all-electron PySCF, whose whole core relaxes, by 0.18 eV for Si (7%; 6 molecules; 0.11 eV in the final-state part alone), 0.03 eV for F (3%; 8 molecules; 0.01 eV in the final-state part alone) and 0.17 eV for Mo (3%; 4 molecules; 0.04 eV in the final-state part alone). In tests on Al, Cu or Ru, a line moved by 0.02 eV on average and 0.07 at most with the holes twice as far apart, at the same coverage (6 holes, in PBEsol); by 0.01 eV on average and 0.02 at most with a finer k-mesh (6 holes, in PBEsol); by 0.04 eV on average and 0.14 at most with a cutoff of 600 eV and exact projectors (6 holes, in r²SCAN). At the top of a tall species the holes' distance moved one by 0.11 eV. No thicker slab of a metal was tested. No shift of a surface species from a free molecule was checked against measurements, and such a one also has the error of the face's vacuum level. The lines are for this coverage, and include the field of the species in the other cells. In three PBEsol tests outside metals, a quarter of the coverage moved a line by 0.14 to 0.37 eV, or 14 to 27% of the species' change to the vacuum level. A line also depends on its structure: bonds 0.02 Å shorter moved one molecule's Hf 4f by 0.22 eV.", "substrate": {"about": "Its own lines are of a hole in a supercell of 64 atoms of the bulk crystal, at the slab's calculated lattice. The scales' crystals have lattices of their own, so even a pure metal's line can differ a little from the one that sets its scale.", "binding_energy_eV": {"Mo 3d5/2": {"r²SCAN": 227.9, "RPBE": 227.9, "PBEsol": 227.9}}, "clean_face's_work_function_eV": {"r²SCAN": 4.63, "RPBE": 4.45, "PBEsol": 4.74}, "work_function_with_the_species_in_r²SCAN_eV": 5.08}, "lines": [{"line": "Si 2p3/2", "atom": "Si1", "which_is": "Si in SiF4, bonded to 4 F", "atoms_like_it_with_itself": 1, "bond_lengths_ang": {"F": [1.59, 1.65, 1.73, 1.73]}, "height_over_the_clean_face's_outermost_heavy_atom_ang": 2.3, "binding_energy_eV": {"r²SCAN": 102.42, "RPBE": 102.31, "PBEsol": 102.27}, "shifts": [{"from": "free SiF4's Si bonded to 4 F", "eV": {"r²SCAN": -4.82, "RPBE": -4.79, "PBEsol": -4.58}, "initial-state_part_in_r²SCAN_eV": -0.6, "final-state_part_in_r²SCAN_eV": -4.22}], "in_r²SCAN": {"bader_charge_without_and_with_the_hole_e": [2.31, 2.21], "species'_gain_of_bader_electrons_with_the_hole": 0.84, "correction_for_the_hole's_images_already_included_eV": -0.01}}, {"line": "F 1s", "atom": "F2", "which_is": "F in SiF4, bonded to Si, and to Mo of the surface", "atoms_like_it_with_itself": 3, "bond_lengths_ang": {"Si": [1.73], "surface Mo": [2.19]}, "height_over_the_clean_face's_outermost_heavy_atom_ang": 2.2, "binding_energy_eV": {"r²SCAN": 685.2, "RPBE": 685.11, "PBEsol": 685.2}, "shifts": [{"from": "free SiF4's F bonded to Si", "eV": {"r²SCAN": -4.73, "RPBE": -4.79, "PBEsol": -4.58}, "initial-state_part_in_r²SCAN_eV": -0.61, "final-state_part_in_r²SCAN_eV": -4.12}], "in_r²SCAN": {"bader_charge_without_and_with_the_hole_e": [-0.83, -0.1], "species'_gain_of_bader_electrons_with_the_hole": 0.51, "correction_for_the_hole's_images_already_included_eV": -0.02}}, {"line": "F 1s", "atom": "F3", "which_is": "F in SiF4, bonded to Si", "atoms_like_it_with_itself": 1, "bond_lengths_ang": {"Si": [1.59]}, "height_over_the_clean_face's_outermost_heavy_atom_ang": 3.6, "binding_energy_eV": {"r²SCAN": 685.93, "RPBE": 685.84, "PBEsol": 685.86}, "shifts": [{"from": "free SiF4's F bonded to Si", "eV": {"r²SCAN": -4.01, "RPBE": -4.06, "PBEsol": -3.92}, "initial-state_part_in_r²SCAN_eV": -1.33, "final-state_part_in_r²SCAN_eV": -2.68}], "in_r²SCAN": {"bader_charge_without_and_with_the_hole_e": [-0.83, -0.04], "species'_gain_of_bader_electrons_with_the_hole": 0.57, "correction_for_the_hole's_images_already_included_eV": -0.12}}, {"line": "Mo 3d5/2", "atom": "Mo4", "which_is": "surface Mo bonded to 10 Mo, and to F of the species", "atoms_like_it_with_itself": 3, "bond_lengths_ang": {"Mo": "2.68 to 3.24", "species F": [2.19]}, "height_over_the_clean_face's_outermost_heavy_atom_ang": 0.1, "binding_energy_eV": {"r²SCAN": 227.91, "RPBE": 227.89, "PBEsol": 227.9}, "shifts": [{"from": "the substrate's own line", "eV": {"r²SCAN": 0.02, "RPBE": 0.0, "PBEsol": 0.0}, "initial-state_part_in_r²SCAN_eV": 0.15, "final-state_part_in_r²SCAN_eV": -0.13}], "in_r²SCAN": {"bader_charge_without_and_with_the_hole_e": [0.22, -0.22], "range_of_the_like_atoms'_initial-state_shifts_from_this_one_eV": [-0.11, 0.0], "correction_for_the_hole's_images_already_included_eV": 0.0}}], "agreement_of_the_functionals": {"shifts_whose_sign_they_agree_on": 3, "shifts_whose_sign_they_disagree_on": 0, "other_shifts_within_0.1_eV_of_zero_in_one_or_more": 1, "their_mean_span": "0.15 eV, or 4% of the shifts' mean size"}, "clean_face's_top_atoms'_binding_energies_in_r²SCAN_eV": ["Mo bonded to 10 Mo, 0.0 Å deep: 227.71", "Mo bonded to 14 Mo, 2.1 Å deep: 228.03"], "structure": {"about": "In Å, with z along the outward normal. The atoms with lines are numbered, and the rest of the species and the slab's nearest atoms follow.", "cell_ang": [[10.891, 0.0, 0.0], [-3.63, 10.268, 0.0], [0.0, 0.0, 21.0]], "atoms": ["Si1 0.00 0.00 0.00", "F2 1.02 1.40 -0.02", "F3 -0.63 0.44 1.39", "Mo4 0.77 1.45 -2.19", "F 1.34 -0.95 0.19", "F -0.98 -1.43 -0.02", "Mo -1.11 -1.20 -2.19", "Mo 1.73 -1.22 -2.21", "Mo 1.67 2.68 -4.40", "Mo -0.16 3.98 -2.26", "Mo -0.14 0.10 -4.38", "Mo -1.95 1.38 -2.24", "Mo 3.52 1.40 -2.27", "Mo -1.04 2.66 -4.38", "Mo 2.59 3.97 -2.27", "Mo 2.57 0.11 -4.37", "Mo -0.14 -3.78 -2.27"]}, "run_times": ["the ground state of a slab in VASP, in PBEsol and then RPBE and then r²SCAN (69 atoms): 2,548 s on 16 vCPUs (AMD EPYC).", "a core hole of a slab in VASP, in PBEsol and then RPBE and then r²SCAN, 4 runs (69 atoms): 1,861 to 4,158 s each on 16 vCPUs (AMD EPYC, Intel Xeon)."]}